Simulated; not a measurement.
{"formula": "Hg2CdTe3", "space_group": "Cc", "property": "surface energy and work function", "of": {"face": "(0 0 1)", "terminations": ["Hg2Cd, with 3 Te at 0.94 Å beneath it as cut", "3 Te, with Hg2Cd at 0.94 Å beneath it as cut"]}, "method": {"name": "r²SCAN+rVV10 on a slab", "program": "dft", "known_error": "In our r²SCAN tests, work functions were 0.2 eV too low on average and up to 0.7 (37 faces of 16 crystals), and five elements' mean surface energies within 21% of measurement; compounds' are untested."}, "notes": ["The surface stress is rough: in our test on one face of a metal, it went from 0.8 to 1.9 N/m with the mesh and the thickness.", "The cut breaks 3.6 Hg–Te (2.83 Å) and 1.8 Cd–Te (2.82 Å) bonds per nm², for the two new faces together.", "The slab's two sides differ, so its energy and stress are their means, and any pair of numbers is in the order of the terminations.", "The slab is bare and stoichiometric. A learned potential (PET-OMat) chose its cut and starting positions, from which r²SCAN+rVV10 relaxed it, with its middle held. A reconstruction may have been missed, and no other thickness was tried.", "The values leave out spin–orbit coupling."], "caution": "Some of these results are doubtful; see the notes after them.", "values": {"mean_surface_energy_J_per_m2": 0.58, "work_function_eV": [5.42, 6.04], "mean_tensile_surface_stress_averaged_over_directions_N_per_m": 0.8, "outer_atoms_move_out_from_slab_middle_A": [{"Cd": -0.92, "Hg": {"least": -0.9, "greatest": 1.73}}, {"Te": 0.03}]}, "structure": {"cell": {"a": 7.987, "b": 13.836, "c": 7.992, "beta": 109.48}, "sites": [["Hg", "4a", 0, 0.0832, 0], ["Hg", "4a", 0.0005, 0.25, 0.5005], ["Cd", "4a", -0.0003, 0.4166, 0.9997], ["Te", "4a", 0.3745, 0.4165, 0.1249], ["Te", "4a", 0.3755, 0.0829, 0.1256], ["Te", "4a", 0.3757, 0.2498, 0.6253]], "relaxed_in": "r²SCAN+rVV10", "starting_structure": "a calculated one from the Alexandria database", "slab": {"atoms": 24, "thickness_A": 15.1, "surface_cell": {"a": 7.99, "b": 7.99, "gamma": 60.0}}}, "ground_state": {"method": "r²SCAN+rVV10", "program": "dft", "energy_above_hull_meV_per_atom": 4, "magnetic_order": "none"}, "notes_on_the_results": {"notes": ["Relaxing moves Hg atoms by up to 1.7 Å, so the values are of a face that has rearranged, and may no longer end as it was cut.", "The remaining notes are on the crystal's structure and ground state.", "In r²SCAN+rVV10, a gap as narrow as this crystal's is often half the real one, or less."]}, "run_times": {"this_property": ["The learned potential PET-OMat, first guess at the structure, which DFT may not use (12 atoms): 9 s on 4 vCPUs (AMD EPYC).", "The learned potential PET-OMat, screening and relaxations of candidate slabs, 3 runs (at most 112 atoms): from 62 s (1 face) to 5.8 min (15 faces) on 16 vCPUs (AMD EPYC), summing to 8.1 min.", "r²SCAN+rVV10 relaxation in a fixed cell, 5 runs (24 atoms, 25 k-points, cell with vacuum): from 53 s (4 steps) to 3.1 min (7 steps) on 16 vCPUs, summing to 12 min.", "r²SCAN+rVV10 single point, 6 runs: from 54 s (12 atoms, 441 k-points) to 2.2 min (24 atoms, 49 k-points, cell with vacuum) on 16 vCPUs (AMD EPYC), summing to 11 min.", "r²SCAN+rVV10 single point (24 atoms, 49 k-points, cell with vacuum): 5.6 min on 4 vCPUs (Intel Xeon 6975P-C).", "r²SCAN+rVV10 single point (12 atoms, 490 k-points): 6 s on one H100 GPU.", "r²SCAN+rVV10 single point with band energies (24 atoms, 49 k-points, bands at 20 k-points, cell with vacuum): 7 s on one H100 GPU.", "r²SCAN+rVV10 single point with band energies, 2 runs (24 atoms, 49 k-points, bands at 20 k-points, cell with vacuum): 2.6 to 3.0 min each on 16 vCPUs (AMD EPYC).", "Together these used 10 vCPU-hours and 12 s of an H100.", "These runs were for 5 cuts of its faces together."]}}